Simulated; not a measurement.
{"formula": "LaN", "space_group": "Fm-3m", "property": "surface energy and band edges", "of": {"face": "(2 1 0)", "termination": "LaN, with LaN at 1.19 Å beneath it as cut"}, "method": {"name": "r²SCAN on a slab, with HSE06 for the band edges that are marked so", "program": "dft", "known_error": "In our tests on ten faces, ionisation energies were on average 0.4 eV off in HSE06 and 0.8 in r²SCAN, and up to 1.1 and 1.7 too low (MgO), and seven faces' affinities 0.3 and 0.4 eV off on average, and up to 0.9 and 1.2; the surface energy is untested."}, "notes": ["The cut breaks 19.1 La–N (2.65 Å) bonds per nm², for the two new faces together.", "The slab is bare and stoichiometric. A learned potential (PET-OMat) chose its cut and starting positions, from which r²SCAN relaxed it, with its middle held. A reconstruction may have been missed.", "The remaining notes are on the crystal's structure and ground state.", "A real form can lie above another if it is made at high pressure or temperature. DFT can also misrank two forms, as r²SCAN puts rutile above anatase, and hcp Co above bcc."], "caution": "Some of these results are doubtful; see the notes after them.", "structure": {"cell": {"a": 5.305}, "sites": [["La", "4a", 0, 0, 0], ["N", "4b", 0.5, 0.5, 0.5]], "relaxed_in": "r²SCAN", "starting_structure": "a measured one from the Crystallography Open Database", "slab": {"atoms": 36, "thickness_A": 21.4, "surface_cell": {"a": 5.31, "b": 6.5, "gamma": 114.1}}}, "values": {"surface_energy_J_per_m2": 0.85, "ionisation_energy_eV": 2.56, "electron_affinity_eV": 2.36, "ionisation_energy_hse06_eV": 3.05, "electron_affinity_hse06_eV": 2.26, "gap_at_face_eV": 0.2, "tensile_surface_stress_averaged_over_directions_N_per_m": 0.4, "outer_atoms_move_out_from_slab_middle_A": {"La": -0.12, "N": -0.36}}, "ground_state": {"method": "r²SCAN", "program": "dft", "energy_above_hull_meV_per_atom": 12, "magnetic_order": "none"}, "notes_on_the_results": {"notes": ["Relaxed in a learned potential, the crystal itself gains a little by distorting, which may have lowered this surface energy by up to 0.06 J/m².", "The surface stress isn't converged with thickness: a thinner slab gives 0.7 N/m.", "The remaining notes are on the crystal's structure and ground state.", "The crystal lies 12 meV per atom above another structure of this formula, one from our own calculations in space group I4mm.", "In r²SCAN, a gap as narrow as this crystal's is often half the real one, or less."]}, "run_times": {"this_property": ["The learned potential PET-OMat, first guess at the structure, which DFT may not use (2 atoms): 8 s on 4 vCPUs (AMD EPYC).", "The learned potential PET-OMat, screening and relaxations of candidate slabs, 3 runs (at most 128 atoms): from 24 s (1 face) to 60 s (7 faces) on 16 vCPUs (AMD EPYC), summing to 2.0 min.", "r²SCAN relaxation in a fixed cell, 3 runs (cell with vacuum, 5 steps): from 11 s (12 atoms, 36 k-points) to 36 s (26 atoms, 25 k-points) on 4 vCPUs, summing to 72 s.", "r²SCAN relaxation in a fixed cell, 3 runs (cell with vacuum): from 31 s (36 atoms, 25 k-points, 8 steps) to 48 s (56 atoms, 12 k-points, 7 steps) on 16 vCPUs (AMD EPYC), summing to 2.1 min.", "r²SCAN single point, 8 runs: from 4 s (2 atoms, 832 k-points) to 72 s (26 atoms, 36 k-points, cell with vacuum) on 4 vCPUs, summing to 2.8 min.", "r²SCAN single point, 4 runs (cell with vacuum): from 15 s (40 atoms, 9 k-points) to 44 s (56 atoms, 20 k-points) on 16 vCPUs (AMD EPYC), summing to 2.0 min.", "r²SCAN single point with band energies, 3 runs (cell with vacuum): from 11 s (16 atoms, 64 k-points, bands at 23 k-points) to 86 s (56 atoms, 20 k-points, bands at 20 k-points) on 16 vCPUs (AMD EPYC), summing to 2.3 min.", "r²SCAN single point with band energies, 2 runs (2 atoms, bands at 1 k-point): 4 s (7×7×7 k-mesh) and 5 s (8×8×8 k-mesh) on 4 vCPUs (AMD EPYC).", "HSE06 single point with band energies, 2 runs (2 atoms, 7×7×7 k-mesh): 5 s (bands at 3 k-points) and 6 s (bands at 1 k-point) on 16 vCPUs (AMD EPYC).", "HSE06 single point, 3 runs (cell with vacuum): from 43 s (12 atoms, 25 k-points) to 36 min (40 atoms, 9 k-points) on 16 vCPUs (AMD EPYC), summing to 45 min.", "Together these used 15 vCPU-hours.", "These runs were for 3 cuts of its faces together."]}}